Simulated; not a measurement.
{"series": "Al(EtCp)* (EtCp is ethylcyclopentadienyl, C7H9), on the clean faces of conductors", "what_changes": "the face", "about": "These values are gathered from the members' own records, and the series may have further members that aren't given here. A pair of members is compared in the methods that have both. The methods disagree on it if two put it in opposite orders, each by more than any stated margin, and it's otherwise too close to tell if one is within that margin. Signs are counted likewise. A percentage is null where the mean size is within the margin. Agreement between methods doesn't show that they're right.", "quantities": [{"quantity": "the energy of Al(EtCp)(g) → Al(EtCp)*, in eV", "methods_and_checks": ["Plane-wave PAW DFT. rev-vdW-DF2 made the structures and vibrations, from starts that learned potentials proposed, and r²SCAN+rVV10, optB88-vdW and RPBE are single points on those structures. optB88-vdW is close kin to rev-vdW-DF2, so their agreement shows little, and RPBE has no dispersion, so it binds large fragments too weakly. A star marks what is adsorbed. Each fragment is alone in its cell on a clean face, where a film that grows is crowded and rough. Energies are electronic, with no zero-point energy unless they say so. Against 9 binding energies of H, O and small molecules on Ru, Rh and Ir, derived from measurements, the mean absolute error was 0.33 eV (29% of the mean size) in rev-vdW-DF2, 0.49 (43%) in r²SCAN+rVV10, 0.33 (29%) in optB88-vdW and 0.29 (25%) in RPBE. In rev-vdW-DF2, all of them were too strong. RPBE's error is mostly that of NH₃ and two alkanes, which it binds too weakly or not at all. In rev-vdW-DF2, 7 differences between them of over 0.2 eV (0.61 on average) were 25% off, and 100% had the right sign. So rev-vdW-DF2 missed our pass mark (0.2 eV and 25%, with differences under 50% off and 85% right in sign). Trends between faces are barely tested. No measured case had a halogen, a precursor or a large ligand, or was on Mo or a compound. In all 26 whole reactions that were checked against tabulated enthalpies (of metal halides, carbonyls and RuO₄), all four methods put the way from the gaseous precursor to the film too far uphill, by a mean 1.6 to 1.9 eV a molecule (47% to 57% of the mean size). Their spread doesn't show this error, and how it's shared among the steps is unknown."], "members": [{"member": "CoAl(110)", "rev-vdW-DF2": -3.2, "r²SCAN+rVV10": -3.7, "optB88-vdW": -3.17, "RPBE": -2.26}, {"member": "IrAl(110)", "rev-vdW-DF2": -3.55, "r²SCAN+rVV10": -4.15, "optB88-vdW": -3.52, "RPBE": -2.62}, {"member": "NiAl(100)", "note": "It has a ring that lies on the slab, and holds its Al by only one carbon, so it's well on the way to splitting.", "rev-vdW-DF2": -2.63, "r²SCAN+rVV10": -2.84, "optB88-vdW": -2.69, "RPBE": -1.12}, {"member": "NiAl(110)", "rev-vdW-DF2": -2.55, "r²SCAN+rVV10": -3.07, "optB88-vdW": -2.52, "RPBE": -1.66}, {"member": "Ni₂Al₃(10-11)", "rev-vdW-DF2": -1.88, "r²SCAN+rVV10": -2.13, "optB88-vdW": -1.9, "RPBE": -1.26}, {"member": "RuAl(100)", "rev-vdW-DF2": -0.99, "r²SCAN+rVV10": -1.29, "optB88-vdW": -1.03, "RPBE": -0.14}, {"member": "RuAl(110)", "rev-vdW-DF2": -3.23, "r²SCAN+rVV10": -3.75, "optB88-vdW": -3.2, "RPBE": -2.1}], "agreement": {"margin": 0.05, "all methods but RPBE": {"on_each_member's_sign": {"agree": 7, "disagree": 0}, "on_each_pair's_order": {"agree": 19, "disagree": 1, "too_close_to_tell": 1}}, "all methods": {"on_each_member's_sign": {"agree": 7, "disagree": 0}, "on_each_pair's_order": {"agree": 18, "disagree": 2, "too_close_to_tell": 1}}, "r²SCAN+rVV10 against rev-vdW-DF2": {"on_each_member's_sign": {"agree": 7, "disagree": 0}, "on_each_pair's_order": {"agree": 19, "disagree": 1, "too_close_to_tell": 1}, "mean_difference": -0.414, "mean_absolute_difference_as_percent_of_the_mean_size": 16.1, "mean_absolute_difference_in_changes_between_members_as_percent_of_their_mean_size": 17.5}, "optB88-vdW against rev-vdW-DF2": {"on_each_member's_sign": {"agree": 7, "disagree": 0}, "on_each_pair's_order": {"agree": 20, "disagree": 0, "too_close_to_tell": 1}, "mean_difference": 0.0, "mean_absolute_difference_as_percent_of_the_mean_size": 1.3, "mean_absolute_difference_in_changes_between_members_as_percent_of_their_mean_size": 4.2}, "RPBE against rev-vdW-DF2": {"on_each_member's_sign": {"agree": 7, "disagree": 0}, "on_each_pair's_order": {"agree": 18, "disagree": 2, "too_close_to_tell": 1}, "mean_difference": 0.981, "mean_absolute_difference_as_percent_of_the_mean_size": 38.1, "mean_absolute_difference_in_changes_between_members_as_percent_of_their_mean_size": 29.7}}}]}